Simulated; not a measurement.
{"formula": "NaBa2LaF8", "space_group": "I-4m2", "property": "effective masses", "method": {"name": "r²SCAN without spin–orbit coupling or phonons, as the bare bands' conductivity masses, averaged over each edge's carriers at 300 K", "program": "The DFT code and BoltzTraP2 26.3.1"}, "notes": ["A carrier's mass is the harmonic mean over directions.", "The distance to the next band is the least at one k-point, among the states within 0.1 eV of the edge.", "Values are capped at 50 mₑ. A heavier mass is only rough, and the interpolation's noise can make it far too light.", "Coordinates of k are in the reciprocal axes of the conventional cell.", "The remaining notes are on the crystal's structure and ground state.", "The gap of a halide in r²SCAN is typically 25 to 35% too narrow, by our tests."], "caution": "Some of these results are doubtful; see the notes after them.", "values": {"electron_mass_mₑ": 17, "electron_masses_by_direction_mₑ": {"in the ab plane": 12, "along c": "over 50"}, "electron_density_of_states_mass_mₑ": 23, "effective_density_of_conduction_states_at_300_K_per_cm3": 2.7e+21, "conduction_bottom_at": "zone-boundary point k = (0.5, 0, 0.5)", "distance_to_the_next_conduction_band_eV": 0.01, "hole_mass_mₑ": 8.8, "hole_masses_by_direction_mₑ": {"in the ab plane": 6.4, "along c": 35}, "hole_density_of_states_mass_mₑ": 17, "effective_density_of_valence_states_at_300_K_per_cm3": 1.8e+21, "valence_top_at": "zone-boundary point k = (0.5, 0, 0.5)", "distance_to_the_next_valence_band_eV": 0.0}, "structure": {"cell": {"a": 5.976, "c": 11.861}, "sites": [["Na", "2a", 0, 0, 0], ["Ba", "2b", 0, 0, 0.5], ["Ba", "2c", 0, 0.5, 0.25], ["La", "2d", 0, 0.5, 0.75], ["F", "16j", 0.2315, 0.2609, 0.8698]], "relaxed_in": "r²SCAN", "starting_structure": "a calculated one from the Alexandria database"}, "ground_state": {"method": "r²SCAN", "program": "dft", "energy_above_hull_meV_per_atom": 44, "magnetic_order": "none"}, "notes_on_the_results": {"notes": ["Electrons, whose edge lies at the zone-boundary point k = (0.5, 0, 0.5): 12.0 mₑ in the ab plane and 120 along c, with a harmonic mean of 17.1. Their density-of-states mass, with all bands and valleys, is 22.7 mₑ. At the edge's own wavevector, the next band lies 0.12 eV higher. Among the states within 0.1 eV of the edge, that vertical distance falls to about 0.01 eV.", "HSE06 puts the conduction bottom at Γ, so the electrons' masses may differ from these."], "on_the_method": {"known_error": "We have no test on bands as narrow as its electrons' and holes', whose masses depend strongly on the functional, and whose real carriers often hop as small polarons."}}, "run_times": {"this_property": ["r²SCAN single point with band energies, 2 runs (12 atoms, 75 k-points): 19 s (bands at 30 k-points) and 41 s (bands at 68 k-points) on 4 vCPUs (Intel Xeon).", "r²SCAN single point with band energies, 3 runs (12 atoms, 75 k-points): from 33 s (bands at 320 k-points) to 70 s (bands at 177 k-points) on 16 vCPUs (Intel Xeon), summing to 2.3 min.", "BoltzTraP2, band interpolation and Boltzmann transport (12 atoms, 18 bands, 247 irreducible k-points): 12 s on 4 vCPUs (AMD EPYC).", "Together these used 42 vCPU-minutes."]}}